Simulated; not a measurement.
{"formula": "LaSeF", "space_group": "P6_3/mmc", "property": "point defect", "of": {"defect": "N on Se's site"}, "method": {"name": "HSE06 supercell at one k-point, with the atoms held where r²SCAN left them after a search in PBEsol, and corrected for its size", "program": "VASP 6.6.1, with our DFT code for the band gap and the permittivities, and pydefect 0.10.1 for the correction", "known_error": "Only two deep acceptors' levels were checked, which were 0.06 and 0.13 eV deeper than measured."}, "notes": ["Charges from +3 to −1 were calculated, in a supercell of 48 atoms whose images lie 11.0 Å apart. There, at one mean-value k-point, away from Γ, VASP relaxed 20 defect structures with PBEsol, and then, with r²SCAN, the best at each charge that the defect held. A relaxation stops, often at its first step in the second functional, once it is predicted to gain under 4 meV more in the first or 8 meV in the second, and that gain is counted. One that runs out of steps may have up to 50 meV left. The size correction (after Kumagai and Oba) uses a static permittivity of 18 to 21 by axis.", "VASP then ran HSE06 on six of the defect's structures and on the perfect cell, with the atoms held. Those are the states that were stable in r²SCAN or might become so, and the hybrid hasn't tested any other charge. The valence-band top is the perfect cell's highest level, moved by r²SCAN's step from its k-point to the true top, and the gap of 2.6 eV is HSE06's by our DFT code.", "The remaining notes are on the crystal's structure and ground state.", "The gap in r²SCAN is typically 20 to 30% too narrow, by our tests."], "caution": "Some of these results are doubtful; see the notes after them.", "values": {"host_band_gap_eV": 2.63, "stable_charges": [3, 1, -1], "transition_levels": [{"charges": "+3/+1", "above_valence_band_eV": 0.62, "below_conduction_band_eV": 2.01}, {"charges": "+1/-1", "above_valence_band_eV": 1.42, "below_conduction_band_eV": 1.21}]}, "structure": {"cell": {"a": 4.223, "c": 8.247}, "sites": [["La", "2c", "1/3", "2/3", 0.25], ["Se", "2a", 0, 0, 0], ["F", "2d", "1/3", "2/3", 0.75]], "relaxed_in": "r²SCAN", "starting_structure": "a calculated one from the Materials Project"}, "ground_state": {"method": "r²SCAN", "program": "our DFT code", "energy_above_hull_meV_per_atom": 0, "magnetic_order": "none"}, "notes_on_the_results": {"notes": ["As the Fermi level rises through the gap, the defect's charge goes from +3 to +1, then −1. (+3/+1) lies 0.62 eV above the valence-band top and 2.01 eV below the conduction-band bottom. It takes more than one electron at once (negative U), and there the charge +2 lies 0.31 eV higher. (+1/−1) lies 1.42 eV above the valence-band top and 1.21 eV below the conduction-band bottom. It takes more than one electron at once (negative U), and there the charge 0 lies 0.49 eV higher.", "Counting from the valence-band top, the study from r²SCAN's energies, in the same gap, has (+3/+1) at 0.48 eV; (+1/−1) at 1.22 eV.", "At a charge of −1, it has 3 La at 2.34 Å and 3 F at 2.87 Å, where Se had 6 La at 3.19 Å and 6 F at 3.19 Å (of which 3 La are now 3.88 to 3.94 Å away and 3 F are now 3.54 Å away), and lies 0.9 Å off the site. At a charge of +1, it has 1 Se at 1.90 Å, 3 La at 2.39 Å and 4 F at 2.60 to 3.32 Å, where Se had 6 La at 3.19 Å and 6 F at 3.19 Å (of which 3 La are now 4.91 to 4.94 Å away and 2 F are now 4.55 Å away), and lies 2.1 Å off the site, and one F atom has moved 1.7 Å towards the defect's site. At a charge of +3, it has 2 Se at 1.95 Å, 2 La at 2.39 to 3.26 Å and 3 F at 2.67 to 3.11 Å, where Se had 6 La at 3.19 Å and 6 F at 3.19 Å (of which 4 La are now 3.48 to 5.40 Å away and 3 F are now 3.85 to 4.53 Å away), and lies 2.5 Å off the site, and one F atom has moved 1.5 Å towards the defect's site.", "Much of the conduction-band bottom lies on La, whose 4f levels r²SCAN misplaces, so the defect's levels are less sure than usual.", "At a charge of +1 and +3 it has moved so far that it is really an interstitial beside a vacancy. Only the nearest neighbours are listed, so longer bonds may be left out.", "HSE06 often makes so wide a gap too narrow, by a few tenths of an eV or, in the widest, by over 2 eV, so levels may lie further from one edge or both than is given, and one just inside the true gap may be missed.", "The remaining notes are on the crystal's structure and ground state.", "Only estimates put some other structures of this formula higher, so one may still be lower. They rest partly on a stored DFT result in our DFT code's r²SCAN+D4, shifted by a fit to the scale of our DFT code's r²SCAN, and partly on structures that a learned potential relaxed, and DFT didn't."]}, "run_times": {"this_property": ["Our DFT code, r²SCAN single point (6 atoms, 108 k-points): 6 s on 4 vCPUs (AMD EPYC).", "Our DFT code, HSE06 single point (6 atoms, 108 k-points): 20 s on 16 vCPUs (AMD EPYC).", "Our DFT code, r²SCAN single point with band energies (6 atoms, 196 k-points, bands at 4 k-points): 6 s on 4 vCPUs (AMD EPYC).", "Our DFT code, r²SCAN DFPT Γ-point phonons, permittivity and Born charges with their ground state (6 atoms, 196 k-points, further k-points of its own for the field's response): 24 s on 16 vCPUs (AMD EPYC).", "pydefect, finite-size charge corrections, 29 runs: 2 to 4 s each on 4 vCPUs, summing to 67 s.", "Its runs, timed or not, include those on the perfect crystal, and the semilocal search for the defect's structures."]}}